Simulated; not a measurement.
{"formula": "Ti6MnGa3", "space_group": "P2_1/m", "property": "relaxed structure and formation energy", "method": {"name": "r²SCAN", "program": "dft", "known_error": "On alloys and other crystals with few anions or none in our tests, it missed measured formation enthalpies by 0.05 eV per atom and volumes by 1.5% on average. Its competing phases and elements may have used any of our builds. Put on one zero, their energies agreed within 0.13 meV per atom in nine of ten, but about one magnetic run in fifty ended in another state."}, "notes": ["A learned potential took the relaxation's first steps, and DFT finished it. No distortion of lower symmetry was looked for, except any that an order of spins or orbitals brings, so the crystal may be unstable against one.", "The hull is built from a list of measured and predicted phases of these elements, in the same method. Most of those were relaxed by a learned potential and then loosely by DFT, which in a few left the potential's cell as it was.", "In our tests the cohesive energies of 22 transition metals missed by 0.4 eV per atom on average, and a compound carries its elements' errors in proportion.", "The states at the Fermi level are averaged over about 0.1 eV.", "A label such as Ti1 counts that element's sites, in the structure's order.", "The formation energy is relative to ω-Ti (lower in r²SCAN than its usual form), antiferromagnetic δ-Mn (lower in r²SCAN than its usual form) and α-Ga.", "Our list of phases has no other structure of this formula, so none was compared.", "r²SCAN can give a metal moments that are too large, or that the real one lacks, and can choose the wrong order."], "values": {"formation_energy_eV_per_atom": -0.36, "energy_above_hull_meV_per_atom": 71, "cohesive_energy_eV_per_atom": 4.34, "band_gap_eV": 0.0, "states_at_fermi_level_per_eV_per_atom": 0.5, "unenhanced_sommerfeld_coefficient_mJ_per_K2_per_mol_of_atoms": 1.18, "density_g_per_cm3": 5.96, "volume_Å3_per_atom": 15.36, "magnetic_order": "antiferromagnetic", "kind_of_order_is_decided_in_this_method": true, "net_moment_μB_per_formula_unit": 0.0, "dimensions_of_bonding": 3, "is_polar": false, "nearest_neighbours_Å": {"Ti–Mn": 2.53, "Ti–Ga": 2.61, "Ti–Ti": 2.73}, "neighbours": {"Ti1": "7 Ga at 2.71 to 2.86 Å and 7 Ti at 2.80 to 3.45 Å", "Ti2 and Ti5": "3 Mn at 2.60 to 2.65 Å, 4 Ga at 2.64 to 2.99 Å and 7 Ti at 2.78 to 3.21 Å", "Ti3": "8 Ti at 2.73 to 2.83 Å and 4 Ga (1 at 2.89, 2 at 2.92 and 1 at 2.97 Å)", "Ti4": "1 Mn at 2.53 Å, 4 Ga (1 at 2.61, 2 at 2.68 and 1 at 2.72 Å) and 7 Ti at 2.74 to 3.06 Å [distorted anticuboctahedron]", "Ti6": "1 Mn at 2.58 Å, 5 Ga at 2.68 to 2.73 Å and 8 Ti (2 at 2.73 and 6 at 3.06 to 3.45 Å)", "Mn": "8 Ti at 2.53 to 2.65 Å, 2 Ga at 3.04 and 3.15 Å and 2 Mn at 3.12 Å", "Ga1": "8 Ti at 2.61 to 2.77 Å, 3 Ga (2 at 3.00 and 1 at 3.13 Å) and 1 Mn at 3.04 Å", "Ga2": "11 Ti at 2.68 to 2.99 Å and 1 Ga at 3.13 Å", "Ga3": "9 Ti at 2.68 to 2.97 Å, 2 Ga at 3.00 Å and 1 Mn at 3.15 Å"}, "lowest_mixture_of_other_formulas": [{"formula": "Ti5Ga3", "space_group": "I4/mcm", "share_of_atoms": 0.8, "formation_energy_eV_per_atom": -0.507, "structure_is_from": "the Materials Project"}, {"formula": "TiMn", "space_group": "Pm-3m", "share_of_atoms": 0.2, "formation_energy_eV_per_atom": -0.124, "structure_is_by_analogy": true}], "energy_above_that_mixture_meV_per_atom": 71}, "structure": {"cell": {"a": 7.571, "b": 4.48, "c": 9.532, "beta": 108.16}, "sites": [["Ti", "2e", 0.04, 0.25, 0.4136], ["Ti", "2e", 0.2681, 0.25, 0.0077], ["Ti", "2e", 0.3504, 0.25, 0.3131], ["Ti", "2e", 0.4293, 0.25, 0.6233], ["Ti", "2e", 0.6416, 0.25, 0.1893], ["Ti", "2e", 0.8366, 0.25, 0.815], ["Mn", "2e", 0.5463, 0.25, 0.903], ["Ga", "2e", 0.1394, 0.25, 0.7166], ["Ga", "2e", 0.7239, 0.25, 0.5174], ["Ga", "2e", 0.961, 0.25, 0.1123]], "relaxed_in": "r²SCAN", "before_relaxation": {"source": "a calculated one from the Alexandria database", "space_group": "P2_1/m", "cell": {"a": 7.604, "b": 4.496, "c": 9.537, "beta": 107.98}, "sites": [["Ti", "2e", 0.0444, 0.25, 0.4126], ["Ti", "2e", 0.2706, 0.25, 0.0078], ["Ti", "2e", 0.3496, 0.25, 0.3142], ["Ti", "2e", 0.4367, 0.25, 0.6261], ["Ti", "2e", 0.6419, 0.25, 0.1893], ["Ti", "2e", 0.8309, 0.25, 0.8127], ["Mn", "2e", 0.5471, 0.25, 0.9038], ["Ga", "2e", 0.1376, 0.25, 0.7142], ["Ga", "2e", 0.7244, 0.25, 0.5146], ["Ga", "2e", 0.9635, 0.25, 0.1118]]}}, "run_times": {"relaxation_and_ground_state": ["The learned potential PET-OMat, first guess at the structure, which DFT may not use (20 atoms): 8 s on 4 vCPUs (AMD EPYC).", "r²SCAN single point (20 atoms, 36 k-points, spin-polarised): 8.2 min on 4 vCPUs (Intel Xeon).", "r²SCAN single point, 5 runs (spin-polarised, light settings): from 64 s (20 atoms, 120 k-points) to 11 min (40 atoms, 72 k-points) on 16 vCPUs (Intel Xeon), summing to 21 min.", "r²SCAN relaxation, 6 runs: from 45 s (20 atoms, 120 k-points, 6 steps) to 4.4 min (20 atoms, 120 k-points, spin-polarised, 8 steps) on 16 vCPUs (Intel Xeon), summing to 15 min.", "r²SCAN single point, 18 runs: from 16 s (20 atoms, 144 k-points, light settings) to 3.4 min (40 atoms, 144 k-points, spin-polarised) on 16 vCPUs (Intel Xeon), summing to 29 min.", "r²SCAN single point (20 atoms, 36 k-points, spin-polarised): 70 s on 4 vCPUs (Intel Xeon).", "r²SCAN single point with band energies (40 atoms, 144 k-points, bands at 138 k-points, spin-polarised): 7.9 min on 16 vCPUs (Intel Xeon).", "Together these used 20 vCPU-hours."]}}